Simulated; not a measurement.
{"formula": "SmH3", "space_group": "P-3c1", "property": "Seebeck coefficient against doping and temperature", "of": {"carriers": "holes"}, "method": {"name": "Boltzmann equation at a constant relaxation time, on HSE06's bands without spin–orbit coupling, as our own script fitted them to its levels and r²SCAN's", "program": "Our DFT code and BoltzTraP2 26.3.1", "known_error": "In our tests on five undoped semimetals at 300 K, it had the wrong sign in two, and missed the measured coefficients by 8 to 79 μV/K, while it gave another, Fe₂VAl, a false gap of about 1 eV. In later tests with our DFT code on ScAs and WSi₂, whose bands overlap by over 1 eV, it had the right signs, and missed their small coefficients by up to 7 μV/K. In our tests on 16 doped crystals with gaps under 1 eV in r²SCAN, it missed 66 measured coefficients by 20 μV/K in the median, and nine in ten by under 70. Those tests were with spin–orbit coupling."}, "notes": ["BoltzTraP2 interpolated the bands from 76 k-points that symmetry leaves distinct, and misses further points near the edges by about 1 meV.", "The undoped values hang on the gap, and the coefficient above all on the assumption that electrons and holes have the same relaxation time. At 300 K they hold only for a perfect crystal, since a real one's defects can outnumber so few carriers.", "Each mass is that of one parabolic band with as many holes and the same conductivity or Seebeck coefficient. Those are of the holes alone, and count the undoped crystal's own among them.", "The values without an axis are for grains of all orientations side by side.", "While one sign of carrier conducts, the coefficient depends on how the relaxation time changes with energy, and not on its length. The second set of values has scattering in proportion to the density of states, which in doped crystals missed measurements by more, nearly always falling short, and sometimes had the wrong sign.", "The highest power factor is sought among the dopings of 10¹⁷ to 10²¹ per cm³ that give the coefficient the carriers' own sign, and leave the Fermi level within 0.5 eV of the gap.", "Doping only moves the Fermi level in the static crystal's bands, which is crude at 10²¹ per cm³. Phonon drag and polarons are left out, and whether the crystal can be so doped or so heated isn't calculated.", "The remaining notes are on the crystal's structure and ground state.", "Sm is calculated as trivalent, with its 4f electrons held in the core, so their moment and levels are left out. Its PAW file is pslibrary's, regenerated with an added f projector that was set by agreement with VASP.", "Sm's empty 4f level may really lie below the conduction band, and narrow the gap."], "caution": "Some of these results are doubtful; see the notes after them.", "values": {"net_doping_per_cm3": [1e+18, 1e+19, 1e+20, 1e+21], "seebeck_coefficient_microvolt_per_K": {"300 K": [352, 167, 46, null], "600 K": [383, 247, 89, null], "900 K": [127, 274, 125, null]}, "seebeck_coefficient_with_scattering_by_density_of_states_microvolt_per_K": {"300 K": [304, 129, 28, null], "600 K": [354, 203, 57, null], "900 K": [169, 233, 84, null]}, "seebeck_coefficient_by_axis_microvolt_per_K": {"a": {"300 K": [352, 167, 47, null], "600 K": [379, 248, 90, null], "900 K": [110, 273, 126, null]}, "c": {"300 K": [352, 167, 46, null], "600 K": [390, 246, 88, null], "900 K": [159, 275, 123, null]}}, "conductivity_over_relaxation_time_1e18_per_ohm_m_s": {"300 K": [0.085, 0.84, 8.1, null], "600 K": [0.093, 0.83, 8.0, null], "900 K": [0.3, 0.86, 7.8, null]}, "conductivity_over_relaxation_time_by_axis_1e18_per_ohm_m_s": {"a": {"300 K": [0.08, 0.79, 7.7, null], "600 K": [0.088, 0.78, 7.6, null], "900 K": [0.29, 0.82, 7.5, null]}, "c": {"300 K": [0.095, 0.94, 8.9, null], "600 K": [0.1, 0.92, 8.8, null], "900 K": [0.32, 0.95, 8.6, null]}}, "undoped_seebeck_coefficient_microvolt_per_K": {"300 K": 100, "600 K": 58, "900 K": 42}, "undoped_seebeck_coefficient_with_scattering_by_density_of_states_microvolt_per_K": {"300 K": 254, "600 K": 146, "900 K": 107}, "undoped_seebeck_coefficient_by_axis_microvolt_per_K": {"a": {"300 K": 58, "600 K": 32, "900 K": 22}, "c": {"300 K": 182, "600 K": 106, "900 K": 79}}, "undoped_conductivity_over_relaxation_time_1e18_per_ohm_m_s": {"300 K": 0.00023, "600 K": 0.04, "900 K": 0.28}, "undoped_conductivity_over_relaxation_time_by_axis_1e18_per_ohm_m_s": {"a": {"300 K": 0.00023, "600 K": 0.039, "900 K": 0.28}, "c": {"300 K": 0.00024, "600 K": 0.041, "900 K": 0.29}}, "undoped_carriers_of_each_sign_per_cm3": {"300 K": 1500000000000000.0, "600 K": 2.7e+17, "900 K": 2e+18}, "fermi_level_below_the_valence_band_top_eV": {"300 K": [-0.04, 0.04, 0.23, null], "600 K": [-0.13, 0.0, 0.22, null], "900 K": [-0.18, -0.06, 0.2, null]}, "conductivity_mass_in_electron_masses": {"300 K": [0.33, 0.33, 0.35, null], "600 K": [0.34, 0.34, 0.35, null], "900 K": [0.35, 0.35, 0.36, null]}, "seebeck_mass_in_electron_masses": {"300 K": [0.33, 0.33, 0.34, null], "600 K": [0.33, 0.33, 0.34, null], "900 K": [0.34, 0.34, 0.34, null]}, "highest_power_factor_over_relaxation_time_1e10_W_per_m_K2_s": {"300 K": 2.4, "600 K": 6.8, "900 K": 12}, "doping_at_that_power_factor_per_cm3": {"300 K": 2e+19, "600 K": 5e+19, "900 K": 9e+19}, "seebeck_coefficient_at_that_power_factor_microvolt_per_K": {"300 K": 130, "600 K": 131, "900 K": 132}, "gap_of_these_bands_eV": 0.43}, "structure": {"cell": {"a": 6.533, "c": 6.801}, "sites": [["Sm", "6f", 0.3371, 0, 0.25], ["H", "2a", 0, 0, 0.25], ["H", "4d", "1/3", "2/3", 0.1855], ["H", "12g", 0.0302, 0.3513, 0.9081]], "relaxed_in": "r²SCAN", "starting_structure": "a calculated one from the Materials Project"}, "ground_state": {"method": "r²SCAN", "program": "our DFT code", "energy_above_hull_meV_per_atom": 0, "magnetic_order_without_4f_moments": "none"}, "notes_on_the_results": {"notes": ["The bands are r²SCAN's, corrected by a fit to HSE06's own levels at 55 k-points. Near the edges the fit misses a point that is left out of it by about 1 meV, on average.", "The bands have a gap of 0.43 eV, against a gap of 0.14 eV in r²SCAN. The 4f electrons of Sm are held in the core. That leaves out their moments, which would scatter the carriers, and their levels, which may lie in the gap and trap them.", "Within 0.3 eV of their top, the valence bands have maxima at Γ (one valley).", "These bands leave out spin–orbit coupling, which our DFT code can't give with the PAW files that we made to hold 4f in the core. It would change the coefficient wherever it splits or moves a band's edge. In VASP's r²SCAN, the bands have a gap of 0.15 eV with it, and a gap of 0.15 eV without.", "The undoped crystal's own electrons and holes change the coefficient by 10 μV/K or more up to 10¹⁸ per cm³ at 600 K and up to 10¹⁹ at 900 K, and the second set's often at heavier doping and lower temperature too. Those values hang on the gap, and on giving electrons and holes the same relaxation time.", "A null Seebeck coefficient at one doping is where the Fermi level would lie over 0.5 eV beyond the gap, which wasn't calculated.", "The remaining notes are on the crystal's structure and ground state.", "In r²SCAN, a gap as narrow as this crystal's is often half the real one, or less."]}, "run_times": {"this_property": ["Our DFT code, r²SCAN single point with band energies, 3 runs (24 atoms, 5×5×5 k-mesh): from 4 s (bands at 46 k-points) to 8 s (bands at 27 k-points) on 16 vCPUs, summing to 18 s.", "Our DFT code, r²SCAN single point with band energies (24 atoms, 5×5×5 k-mesh, bands at 7 k-points): 14 s on 4 vCPUs (Intel Xeon).", "Gaussian-process model of a hybrid's correction to the bands, 3 runs: 1 s each on 4 vCPUs (AMD EPYC), summing to 3 s.", "Our DFT code, HSE06 single point with band energies, 2 runs (24 atoms, 36 k-points, light settings): 6.2 min (bands at 20 k-points) and 10 min (bands at 28 k-points) on 16 vCPUs (Intel Xeon).", "BoltzTraP2, band interpolation and Boltzmann transport (24 atoms, 4 bands, 76 irreducible k-points): 3 s on 4 vCPUs (AMD EPYC).", "BoltzTraP2, band interpolation and search for valleys (24 atoms, 4 bands, 76 irreducible k-points): 2 s on 4 vCPUs (AMD EPYC).", "Together these used 4.5 vCPU-hours."]}}